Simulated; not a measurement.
{"formula": "C11H15N5OS2", "space_group": "P-1", "property": "effective masses", "method": {"name": "r²SCAN+rVV10 without spin–orbit coupling or phonons, as the bare bands' conductivity masses, averaged over each edge's carriers at 300 K", "program": "The DFT code and BoltzTraP2 26.3.1"}, "notes": ["A carrier's mass is the harmonic mean over directions.", "The distance to the next band is the least at one k-point, among the states within 0.1 eV of the edge.", "A density-of-states mass gives the effective density of states at 300 K, and can lie under the conductivity mass where a band isn't parabolic.", "Values are capped at 50 mₑ. A heavier mass is only rough, and the interpolation's noise can make it far too light.", "Coordinates of k are in the reciprocal axes of the conventional cell.", "The remaining notes are on the crystal's structure and ground state.", "In a crystal of molecules, the gap in r²SCAN+rVV10 was typically 35 to 45% narrower than by G₀W₀ in our tests."], "values": {"electron_mass_mₑ": 24, "electron_masses_by_direction_mₑ": {"at 16° from [1−11]": 16, "at 12° from [11−1]": 22, "at 23° from b": "over 50"}, "electron_density_of_states_mass_mₑ": 12, "effective_density_of_conduction_states_at_300_K_per_cm3": 1.1e+21, "conduction_bottom_at": "near k = (−0.36, 0.22, 0.43)", "distance_to_the_next_conduction_band_eV": 0.1, "hole_mass_mₑ": "over 50", "hole_masses_by_direction_mₑ": {"at 17° from a": 31, "at 22° from [1−11]": "over 50", "at 17° from [011]": "over 50"}, "hole_density_of_states_mass_mₑ": 17, "effective_density_of_valence_states_at_300_K_per_cm3": 1.8e+21, "valence_top_at": "zone-boundary point k = (0.5, 0, −0.5)", "distance_to_the_next_valence_band_eV": 0.0}, "structure": {"cell": {"a": 8.701, "b": 9.85, "c": 9.91, "alpha": 58.38, "beta": 80.76, "gamma": 68.77}, "sites": [["C", "2i", 0.0054, 0.2051, 0.0454], ["C", "2i", 0.0645, 0.849, 0.7902], ["C", "2i", 0.0447, 0.6519, 0.7208], ["C", "2i", 0.1688, 0.7076, 0.758], ["C", "2i", 0.2061, 0.6067, 0.374], ["C", "2i", 0.2735, 0.7751, 0.6142], ["C", "2i", 0.3012, 0.4183, 0.3123], ["C", "2i", 0.2995, 0.171, 0.5858], ["C", "2i", 0.2801, 0.5586, 0.902], ["C", "2i", 0.315, 1.0042, 0.1516], ["C", "2i", 0.4544, 0.0894, 0.6843], ["H", "2i", 0.0285, 0.2441, 0.3869], ["H", "2i", -0.0401, 0.6142, 0.8168], ["H", "2i", 0.05, 0.3102, 0.0048], ["H", "2i", 0.0931, 0.7506, 0.0395], ["H", "2i", 0.1114, 0.546, 0.7019], ["H", "2i", 0.1583, 0.7294, 0.3641], ["H", "2i", 0.1966, 0.8811, 0.51], ["H", "2i", 0.192, 0.1647, 0.6598], ["H", "2i", 0.2095, 0.4951, 1.0027], ["H", "2i", 0.308, 0.1034, 0.5248], ["H", "2i", 0.3493, 0.3454, 0.2539], ["H", "2i", 0.3427, 0.6742, 0.5887], ["H", "2i", 0.3615, 0.8167, 0.6375], ["H", "2i", 0.3576, 0.599, 0.9406], ["H", "2i", 0.3606, 0.4654, 0.8706], ["O", "2i", 0.0369, 0.9968, 0.6901], ["N", "2i", 0.2132, 0.466, 0.5101], ["N", "2i", 0.2596, 0.5838, 0.2484], ["N", "2i", 0.2736, 0.3468, 0.4681], ["N", "2i", 0.3078, 0.1104, 0.196], ["N", "2i", 0.4394, 0.0553, 0.2905], ["S", "2i", 0.1654, 0.0355, 0.032], ["S", "2i", 0.5106, 0.1746, 0.7757]], "relaxed_in": "r²SCAN+rVV10", "starting_structure": "a measured one from the Crystallography Open Database"}, "ground_state": {"method": "r²SCAN+rVV10", "program": "dft", "energy_above_hull_meV_per_atom": 244, "magnetic_order": "none"}, "notes_on_the_results": {"notes": ["The conduction band comes within 0.02 eV of its bottom at the zone-boundary point k = (0.5, 0, −0.5) too.", "Electrons, whose edge lies at a point near k = (−0.36, 0.22, 0.43): 15.5 mₑ at 16° from [1−11], 22.1 at 12° from [11−1] and 59 at 23° from b, with a harmonic mean of 23.7. Their band comes within 0.02 eV of that edge at the zone-boundary point k = (0.5, 0, −0.5), where the gap counts as direct. Their density-of-states mass, with all bands and valleys, is 12.3 mₑ. At the edge's own wavevector, the next band lies 0.18 eV higher. Among the states within 0.1 eV of the edge, that vertical distance falls to about 0.10 eV.", "Holes, whose edge lies at the zone-boundary point k = (0.5, 0, −0.5): 31.1 mₑ at 17° from a, 71 at 22° from [1−11] and 140 at 17° from [011], with a harmonic mean of 56. Their density-of-states mass, with all bands and valleys, is 17.4 mₑ. At the edge's own wavevector, the next band lies 0.05 eV lower. Among the states within 0.1 eV of the edge, that vertical distance falls to zero.", "The remaining notes are on the crystal's structure and ground state.", "Its volume ends 8% smaller than in the measured structure from which it began. The calculation leaves out thermal and zero-point expansion."], "on_the_method": {"known_error": "We have no test on crystals of molecules or on bands as narrow as its electrons' and holes', whose masses depend strongly on the functional, and whose real carriers often hop as small polarons."}}, "run_times": {"this_property": ["r²SCAN+rVV10 single point with band energies, 5 runs (68 atoms, 18 k-points): from 14 s (bands at 1 k-point) to 53 s (bands at 320 k-points) on 16 vCPUs, summing to 2.9 min.", "BoltzTraP2, band interpolation and Boltzmann transport (68 atoms, 6 bands, 85 irreducible k-points): 5 s on 4 vCPUs (Intel Xeon).", "Together these used 47 vCPU-minutes."]}}